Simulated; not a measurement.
{"formula": "Mg2InPN4", "space_group": "Pmn2_1", "property": "point defect", "of": {"defect": "Zn on In's site"}, "method": {"name": "HSE06 supercell at one k-point, with the atoms held where r²SCAN left them after a search in PBEsol, and corrected for its size", "program": "VASP 6.6.1, with our DFT code for the band gap and the permittivities, and pydefect 0.10.1 for the correction", "known_error": "Only two deep acceptors' levels were checked, which were 0.06 and 0.13 eV deeper than measured; it binds localised holes less deeply than our study in r²SCAN, by up to 2 eV in the widest gaps."}, "notes": ["Charges from +1 to −1 were calculated, in a supercell of 64 atoms whose images lie 10.0 Å apart. There, at one mean-value k-point, away from Γ, VASP relaxed nine defect structures with PBEsol, and then, with r²SCAN, the best at each charge that the defect held. A relaxation stops, often at its first step in the second functional, once it is predicted to gain under 4 meV more in the first or 8 meV in the second, and that gain is counted. One that runs out of steps may have up to 50 meV left. The size correction (after Kumagai and Oba) uses a static permittivity of 7.8 to 9.9 by axis.", "Only the nearest neighbours are listed, so longer bonds may be left out.", "The remaining notes are on the crystal's structure and ground state.", "The gap in r²SCAN is typically 20 to 30% too narrow, by our tests."], "caution": "Some of these results are doubtful; see the notes after them.", "structure": {"cell": {"a": 6.433, "b": 5.662, "c": 5.23}, "sites": [["Mg", "4b", 0.2472, 0.169, 0], ["In", "2a", 0, 0.3522, 0.4981], ["P", "2a", 0, 0.676, 0.9925], ["N", "2a", 0, 0.3938, 0.0828], ["N", "2a", 0, 0.6898, 0.6775], ["N", "4b", 0.2078, 0.8188, 0.1046]], "relaxed_in": "r²SCAN", "starting_structure": "a calculated one from the Alexandria database"}, "values": {"host_band_gap_eV": 3.22, "stable_charges": [0, -1], "further_charges_may_be_stable": true, "transition_levels": [{"charges": "0/-1", "above_valence_band_eV": 0.53, "below_conduction_band_eV": 2.68}]}, "ground_state": {"method": "r²SCAN", "program": "our DFT code", "energy_above_hull_meV_per_atom": 8, "magnetic_order": "none"}, "notes_on_the_results": {"notes": ["VASP then ran HSE06 on three of the defect's structures and on the perfect cell, with the atoms held. Those are the states that were stable in r²SCAN or might become so, and the hybrid hasn't tested any other charge. The valence-band top is the perfect cell's highest level, moved by r²SCAN's step from its k-point to the true top, and the gap of 3.2 eV is HSE06's by our DFT code.", "As the Fermi level rises through the gap, the defect's charge goes from 0 to −1. (0/−1) lies 0.53 eV above the valence-band top and 2.68 eV below the conduction-band bottom. No positive state was found to be stable in the gap (but no starting structure put a second hole into the first one's distortion).", "Counting from the valence-band top, the study from r²SCAN's energies, in the same gap, has (0/−1) at 0.77 eV. That study's energy at a charge of 0 isn't plain r²SCAN's, whose self-interaction tends to spread a carrier. The trapped hole's energy is taken from its orbital, as calculated in the same structure without that carrier.", "At a charge of −1, it has 4 N at 2.04 to 2.14 Å, where In had 4 N at 2.13 to 2.19 Å. At a charge of 0, with one unpaired electron and 49% of the atoms' spin on one N, it has 4 N at 2.10 Å, where In had 4 N at 2.13 to 2.19 Å.", "At a charge of 0 a carrier has a wide orbital, which in so small a cell gains up to 0.17 eV too much by exchange with itself, so it may be bound that much less. With self-interaction taken out, the study in r²SCAN traps a hole 0.77 eV from the valence-band top, at a charge of 0. Methods can differ by half an eV or more on such a carrier, even on one structure.", "HSE06 often makes so wide a gap too narrow, by a few tenths of an eV or, in the widest, by over 2 eV, so levels may lie further from one edge or both than is given, and one just inside the true gap may be missed."]}, "run_times": {"this_property": ["Our DFT code, r²SCAN single point (16 atoms, 48 k-points): 7 s on 4 vCPUs (Intel Xeon 6975P-C).", "Our DFT code, HSE06 single point with band energies (16 atoms, 54 k-points, bands at 2 k-points): 54 s on 16 vCPUs (AMD EPYC).", "Our DFT code, r²SCAN single point with band energies (16 atoms, 108 k-points, bands at 4 k-points): 18 s on 4 vCPUs (AMD EPYC).", "Our DFT code, r²SCAN DFPT Γ-point phonons, permittivity and Born charges with their ground state (16 atoms, 96 k-points, further k-points of its own for the field's response): 52 s on 16 vCPUs (AMD EPYC).", "pydefect, finite-size charge corrections, 16 runs: 2 to 3 s each on 4 vCPUs (AMD EPYC), summing to 44 s.", "Its runs, timed or not, include those on the perfect crystal, and the semilocal search for the defect's structures."]}}